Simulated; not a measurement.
{"material": "amorphous SiO₂/largely crystalline HfO₂ with an oxide layer of Ga, at 3.6×10¹⁴ cations/cm²", "family": "thinner and thicker dipole layers between amorphous silica and largely crystalline hafnia", "design": {"dopant": "Ga", "codopant": null, "share": 50, "cations": 4}, "added_cations_1e14_per_cm2": {"Ga": 3.63}, "method": "Learned potentials made this structure. NEP89 quenched the two films, and PET-MAD relaxed them, and then, with every mass set to 25 u, melted the middle of the stack at 5000 K, held it at 3200 K for 4.5 ps, cooled it to 1400 K in 9 ps and then to 100 K, and relaxed it. r²SCAN at 500 eV (PAW, Γ point, dipole correction) then relaxed it for up to 12 steps, towards 0.12 eV/Å. Atoms tagged 0 stayed where the potentials put them, and those tagged 2 moved as one body. The undoped stacks' and crystalline oxides' values were calculated beforehand in the DFT code, with the same PAW files. A threshold shift is the vacuum step of a blank, which is the same stack with a layer of HfO₂, less this stack's. The blank's layer has as many cations as this one. What HSE06 adds to the blank is taken from a blank with eight. No cell was tested for whether bonds still join the silica to the hafnia.", "check_against_measurements": "At this dose the method failed its check. With La, Al and Y, mean shifts from the blank were 0.165 V off, where predicting no shift gives 0.166, though the three came out in the measured order. From the stack with no layer, which wasn't the check's zero, they were 0.05 V off. The measured values were interpolated or scaled from other doses, and the other elements and quantities are unchecked at this one. No measured shift was compared for Ga.", "limits": "There is no silicon channel, gate metal or fixed charge, and the layer was put at the interface by hand. The potentials have no explicit long-range electrostatics. PET-MAD's energies favour large dipoles more than r²SCAN's do, so it probably exaggerates differences between layers. The slab's free faces can set its gap. The melt's height is fixed by an assumed volume for each oxide, which the added thickness mostly repeats.", "note": "This is one small glass. Its step scatters from glass to glass by 0.6 to 1.2 V, depending on the layer, so only the mean of many is a prediction. A state's shares are as the DFT code divides it among the atoms, and another division would give other shares.", "zero_of_the_shifts": "The blank only adds HfO₂ to HfO₂, which should shift nothing, yet its vacuum step lies 0.21 ± 0.05 V from that of the stack with no layer, for an unknown cause. So the zero of these shifts is unsure by about that much, and those from the blank were mostly more negative than the measured ones.", "threshold_shift_of_all_cells_V": {"mean": 0.1, "standard_error": 0.074, "cells": 126, "mean_from_the_stack_with_no_layer": 0.311}, "r2SCAN": {"vacuum_step_hafnia_less_silica_eV": -1.792, "slab_gap_eV": 3.873, "highest_filled_state_shares": {"O": 0.95, "Si": 0.01, "Hf": 0.04, "Ga": 0.0}, "lowest_empty_state_shares": {"O": 0.46, "Si": 0.0, "Hf": 0.53, "Ga": 0.0}, "threshold_shift_V": 0.805, "largest_force_left_eV_per_angstrom": 0.293, "dopants": {"Ga": {"effective_coordination_number": 4.38, "oxygen_bond_angstrom": 1.891, "share_of_its_oxygens_on_Si": 0.6, "share_of_its_oxygens_on_Hf": 0.53}}, "Si_O_Si_bridges": 40, "oxygens_on_one_Si": 16, "O_O_bonds": 0}, "structure_from_the_learned_potentials": {"cell_angstrom": [10.5, 10.5, 28.0], "elements": "O O Si O O O O O O Si Si O Si Si Si O O O Si O O O Si O O O Si Si O O Si O O O Si O Si O O Si O O O O O Si O Si O Si Si O O Si Si Si O O O O O Si O O O O Si Si O O O O Hf Hf O Hf O O Hf O Hf O O Hf Hf O Hf O Hf O O O O O O Hf O O O O O Hf O Hf O O Hf Hf O O Hf O O O O O O O O O Hf O O O O Hf O O Hf Hf Hf O O Hf O Hf Hf O O O O O Hf O Ga Ga O O Ga O O O O Ga", "tags": "1000010001111101010001000001111010010001110111011001110010010001001010101112121211112221212222111111221111212121222121221211221211112222222211221111111111", "positions_angstrom": [[5.298, 4.583, 10.339], [2.27, 1.735, 8.628], [4.449, 5.534, 6.43], [8.019, 7.15, 5.438], [8.524, 3.012, 6.662], [1.011, 4.273, 10.486], [5.318, 6.712, 5.69], [0.569, 9.319, 8.878], [6.514, 10.289, 7.928], [1.831, 1.432, 10.311], [3.319, 7.046, 12.057], [5.612, 8.713, 9.775], [0.899, 10.03, 12.757], [2.581, 3.277, 15.526], [6.81, 8.898, 8.746], [7.491, 0.195, 13.956], [5.598, 1.404, 6.065], [8.314, 9.039, 9.376], [6.651, 0.181, 6.33], [6.735, 7.722, 7.636], [9.37, 0.597, 8.081], [4.465, 0.692, 13.238], [8.494, 4.187, 7.775], [1.124, 5.967, 8.553], [9.398, 8.479, 7.129], [2.342, 7.92, 7.407], [1.857, 1.486, 7.04], [10.186, 3.354, 10.283], [3.979, 2.765, 14.902], [0.341, 4.817, 16.547], [8.995, 10.485, 14.505], [7.057, 4.287, 8.475], [4.453, 5.823, 12.328], [2.818, 5.676, 6.336], [5.484, 4.293, 8.82], [6.342, 0.304, 16.408], [4.62, 2.615, 6.563], [8.17, 0.663, 5.893], [8.886, 5.684, 7.359], [4.267, 9.507, 10.229], [3.221, 7.437, 13.668], [4.752, 0.461, 10.767], [1.88, 10.378, 6.808], [3.747, 8.437, 11.343], [0.274, 1.866, 10.393], [0.93, 5.858, 10.182], [4.791, 5.529, 8.026], [0.468, 5.044, 14.939], [2.974, 2.217, 11.172], [1.972, 9.331, 8.042], [1.638, 6.504, 7.087], [9.049, 3.71, 11.359], [1.777, 4.2, 14.46], [5.419, 4.525, 11.921], [9.27, 1.555, 6.758], [6.573, 7.714, 6.016], [9.942, 6.362, 10.606], [0.367, 1.914, 6.481], [4.869, 4.063, 5.831], [5.118, 2.974, 12.28], [4.868, 2.918, 8.164], [9.285, 6.987, 6.476], [3.149, 9.836, 9.034], [0.652, 6.644, 14.643], [9.59, 3.572, 8.803], [6.321, 9.27, 5.543], [4.307, 1.588, 11.899], [9.541, 9.507, 8.385], [1.669, 0.145, 11.435], [3.066, 2.214, 6.243], [2.097, 6.497, 11.151], [0.346, 6.641, 6.085], [4.024, 3.688, 18.672], [8.361, 6.899, 18.071], [3.054, 0.743, 18.852], [3.054, 0.758, 21.025], [6.678, 0.503, 18.88], [8.304, 9.85, 20.546], [4.918, 0.127, 17.872], [6.552, 7.444, 22.559], [7.747, 4.906, 14.444], [9.651, 4.417, 14.278], [10.02, 5.967, 18.89], [5.384, 3.606, 16.012], [10.053, 6.005, 21.036], [3.05, 4.631, 22.51], [8.307, 3.341, 22.132], [3.987, 9.976, 15.91], [4.805, 8.592, 22.13], [7.503, 8.572, 17.132], [1.305, 7.122, 20.744], [4.802, 1.876, 20.739], [4.804, 7.124, 20.741], [3.051, 9.882, 22.493], [10.147, 0.681, 18.749], [8.295, 10.356, 17.809], [6.008, 8.266, 14.484], [1.68, 2.07, 16.128], [1.491, 9.86, 17.116], [9.532, 8.597, 18.4], [10.052, 7.444, 22.559], [3.054, 6.005, 21.036], [1.614, 7.279, 17.607], [1.285, 5.253, 18.164], [5.686, 5.331, 14.868], [9.12, 0.424, 16.076], [6.553, 6.008, 21.033], [1.403, 1.43, 17.95], [10.057, 2.191, 22.553], [6.921, 4.866, 12.464], [8.304, 8.595, 22.131], [3.125, 4.306, 16.715], [8.309, 4.6, 20.553], [1.308, 1.875, 20.734], [1.299, 9.847, 20.546], [7.183, 3.27, 15.356], [6.556, 9.887, 22.502], [3.21, 5.756, 18.947], [4.809, 9.848, 20.547], [10.058, 4.634, 22.51], [0.948, 8.784, 18.655], [3.054, 2.188, 22.559], [6.602, 6.625, 18.877], [8.085, 6.295, 16.061], [4.799, 4.598, 20.554], [4.803, 3.341, 22.134], [9.109, 8.783, 14.647], [6.554, 4.634, 22.504], [4.695, 6.859, 18.047], [5.618, 10.351, 14.596], [2.495, 8.727, 15.65], [5.379, 4.804, 17.685], [8.302, 7.124, 20.742], [10.056, 0.756, 21.026], [6.554, 2.194, 22.555], [1.304, 8.591, 22.131], [6.554, 0.758, 21.028], [3.056, 7.442, 22.562], [10.053, 9.885, 22.501], [8.305, 1.875, 20.74], [0.291, 8.616, 12.268], [1.988, 3.268, 18.593], [1.306, 3.34, 22.132], [1.304, 4.596, 20.551], [7.604, 7.983, 15.367], [8.734, 5.457, 11.654], [10.156, 0.416, 13.447], [4.842, 2.272, 17.588], [10.059, 7.568, 13.496], [4.455, 8.739, 18.284], [3.959, 7.186, 16.181], [1.799, 9.689, 14.098], [8.573, 6.56, 13.138], [4.732, 6.817, 14.537]]}, "structure_after_r2SCAN": {"cell_angstrom": [10.5, 10.5, 28.0], "elements": "O O Si O O O O O O Si Si O Si Si Si O O O Si O O O Si O O O Si Si O O Si O O O Si O Si O O Si O O O O O Si O Si O Si Si O O Si Si Si O O O O O Si O O O O Si Si O O O O Hf Hf O Hf O O Hf O Hf O O Hf Hf O Hf O Hf O O O O O O Hf O O O O O Hf O Hf O O Hf Hf O O Hf O O O O O O O O O Hf O O O O Hf O O Hf Hf Hf O O Hf O Hf Hf O O O O O Hf O Ga Ga O O Ga O O O O Ga", "tags": "1000010001111101010001000001111010010001110111011001110010010001001010101112121211112221212222111111221111212121222121221211221211112222222211221111111111", "positions_angstrom": [[5.286, 4.657, 10.326], [2.27, 1.735, 8.628], [4.449, 5.534, 6.43], [8.019, 7.15, 5.438], [8.524, 3.012, 6.662], [0.885, 4.297, 10.543], [5.318, 6.712, 5.69], [0.569, 9.319, 8.878], [6.514, 10.289, 7.928], [1.829, 1.543, 10.253], [3.268, 7.117, 11.946], [5.623, 8.752, 9.792], [0.757, 10.194, 12.474], [2.28, 3.413, 15.017], [6.81, 8.898, 8.746], [7.352, 0.174, 13.655], [5.598, 1.404, 6.065], [8.315, 9.032, 9.371], [6.651, 0.181, 6.33], [6.735, 7.722, 7.636], [9.37, 0.597, 8.081], [4.285, 0.775, 13.134], [8.494, 4.187, 7.775], [1.124, 5.967, 8.553], [9.398, 8.479, 7.129], [2.342, 7.92, 7.407], [1.857, 1.486, 7.04], [10.086, 3.338, 10.293], [3.766, 3.02, 14.536], [-0.192, 4.923, 15.824], [8.898, 10.633, 14.166], [7.057, 4.287, 8.475], [4.446, 5.915, 12.3], [2.818, 5.676, 6.336], [5.484, 4.293, 8.82], [5.956, 0.782, 16.023], [4.62, 2.615, 6.563], [8.17, 0.663, 5.893], [8.886, 5.684, 7.359], [4.276, 9.569, 10.199], [3.053, 7.473, 13.53], [4.738, 0.547, 10.693], [1.88, 10.378, 6.808], [3.743, 8.519, 11.321], [0.255, 1.888, 10.379], [0.872, 5.868, 10.192], [4.791, 5.529, 8.026], [0.233, 5.2, 14.275], [2.96, 2.378, 11.088], [1.972, 9.331, 8.042], [1.638, 6.504, 7.087], [8.819, 3.642, 11.195], [1.52, 4.305, 13.883], [5.397, 4.57, 11.899], [9.27, 1.555, 6.758], [6.573, 7.714, 6.016], [9.961, 6.383, 10.901], [0.367, 1.914, 6.481], [4.869, 4.063, 5.831], [5.133, 3.007, 12.208], [4.868, 2.918, 8.164], [9.285, 6.987, 6.476], [3.149, 9.836, 9.034], [0.477, 6.761, 13.96], [9.59, 3.572, 8.803], [6.321, 9.27, 5.543], [4.255, 1.679, 11.799], [9.541, 9.507, 8.385], [1.766, 0.249, 11.307], [3.066, 2.214, 6.243], [2.117, 6.537, 11.006], [0.346, 6.641, 6.085], [3.284, 3.748, 18.191], [7.878, 7.349, 17.688], [2.389, 0.985, 18.323], [2.421, 0.928, 20.476], [6.002, 0.51, 18.407], [7.671, 10.02, 19.997], [4.219, 0.211, 17.49], [5.92, 7.615, 22.011], [7.595, 4.97, 14.52], [9.396, 4.649, 13.516], [9.461, 6.167, 18.321], [5.173, 3.548, 15.84], [9.421, 6.176, 20.487], [2.417, 4.802, 21.961], [7.674, 3.511, 21.584], [3.786, 9.918, 15.612], [4.172, 8.763, 21.582], [7.219, 8.899, 16.478], [0.672, 7.292, 20.195], [4.17, 2.047, 20.191], [4.171, 7.294, 20.193], [2.419, 10.052, 21.944], [9.457, 1.068, 18.248], [7.777, 10.678, 17.287], [5.844, 8.273, 14.121], [1.361, 2.166, 15.491], [1.021, 9.996, 16.603], [9.201, 8.89, 18.011], [9.419, 7.614, 22.01], [2.421, 6.175, 20.488], [1.079, 7.34, 16.826], [0.646, 5.344, 17.526], [5.562, 5.3, 14.733], [8.943, 0.733, 15.689], [5.92, 6.178, 20.484], [0.703, 1.52, 17.232], [9.425, 2.362, 22.004], [6.872, 4.866, 12.508], [7.671, 8.766, 21.582], [2.562, 4.441, 16.281], [7.676, 4.77, 20.004], [0.675, 2.046, 20.185], [0.666, 10.018, 19.997], [7.128, 3.42, 15.542], [5.923, 10.058, 21.954], [2.51, 5.866, 18.428], [4.176, 10.019, 19.998], [9.426, 4.804, 21.962], [0.674, 8.819, 18.097], [2.421, 2.358, 22.011], [6.004, 6.981, 18.328], [7.881, 6.518, 15.811], [4.167, 4.768, 20.005], [4.17, 3.511, 21.586], [9.168, 8.981, 14.326], [5.922, 4.805, 21.956], [4.089, 6.994, 17.737], [5.484, 10.351, 14.349], [2.22, 8.643, 15.303], [4.781, 4.832, 17.39], [7.67, 7.295, 20.193], [9.423, 0.927, 20.478], [5.921, 2.365, 22.007], [0.671, 8.762, 21.582], [5.921, 0.929, 20.479], [2.424, 7.612, 22.013], [9.42, 10.056, 21.952], [7.672, 2.046, 20.191], [0.035, 8.943, 11.763], [1.209, 3.38, 17.967], [0.674, 3.511, 21.583], [0.671, 4.767, 20.002], [7.613, 8.023, 14.64], [8.68, 5.33, 11.841], [10.054, 0.651, 13.134], [4.216, 2.31, 17.222], [9.862, 7.748, 12.865], [3.152, 8.795, 17.892], [3.781, 7.214, 15.849], [1.564, 9.667, 13.788], [8.202, 6.937, 13.042], [4.661, 6.814, 14.269]]}, "run_times": ["melt and quench of 2 cells with the learned potential PET-MAD, 64 runs (154 atoms): 1,950 to 4,652 s each on 4 vCPUs (AMD EPYC, Intel Xeon).", "r²SCAN relaxation, 128 runs (154 atoms): 86 to 663 s each on 16 vCPUs (AMD EPYC, Intel Xeon).", "HSE06 single point, 4 runs (154 atoms): 330 to 685 s each on 16 vCPUs (AMD EPYC, Intel Xeon)."]}